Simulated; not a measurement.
{"conductor": "PdSi (MnP type)", "space_group": "Pnma (62)", "shape": "a free-standing (100) film with both faces ending in Si that, as cut, lies 0.97 Å above the next layer, of Pd", "atoms_in_the_bare_cut's_repeat": "Pd12Si12", "nominal_thickness_nm_at_r²SCAN's_lattice": 1.68, "series": ["The (100) films of PdSi (MnP type) with both faces ending in Si that, as cut, lies 0.97 Å above the next layer, of Pd", "Conductors' bare films of about 1.8 nm in thickness"], "about": "The ballistic conductance counts the channels that are open along the current, with the atoms at rest. It's the most that this perfect periodic structure could pass, with ideal contacts, and isn't a resistivity: a real line conducts far less once it's longer than a mean free path, and roughness can scatter its surface's states most.", "method": "Plane-wave PAW DFT in VASP, in r²SCAN, PBEsol, RPBE and PBEsol+SOC, at 450 eV, with the datasets Si and Pd, about 15 Å of vacuum and no dipole correction. The structure is r²SCAN's, and in PBEsol and RPBE it's scaled evenly to that method's own bulk volume, without being relaxed again. PBEsol+SOC adds spin–orbit coupling to PBEsol's converged potential, without further self-consistency. The self-consistent run, which gives the work function, has a Gaussian smearing of 0.06 eV, and k-points that span 60 Å or more. In its fixed potential we took the bands and their slopes at 112 k-points in r²SCAN. Our own script then continued each level linearly across its cell of that mesh, found the chemical potential at 300 K, and averaged the number of open channels over the electrons' energies. The bulk's values are calculated likewise, along the same direction. The nominal thickness is that of a layer that holds the conductor's atoms at the bulk's mean volume for an atom. The excess energy is at 0 K, over as much of the bulk crystal as its atoms make. 1 fΩ m² is 10⁻¹⁵ Ω m², and one quantum is 77.5 µS.", "structure_found_by": "It's a flat cut through the crystal. It keeps r²SCAN's bulk lattice along its plane, in the shortest repeat. PBEsol relaxed all its atoms, both as cut and from a shaken start with no symmetry. The shaken one ended no lower, to within 8 meV, so r²SCAN then relaxed the other. Longer repeats and other packings weren't searched, so it needn't be the lowest form, and a real film might reconstruct or break up. r²SCAN's relaxation has 0.1 eV of smearing, and k-points that span 40 Å or more. With those it also tried a start with parallel moments and one with mixed signs. No moment of 0.1 μB stayed that lowers the cell by 3 meV, so the final runs start with no spin.", "tests": "Our sums gave free electrons' exact conductance within 1% in one, two and three dimensions, but they can miscount at a node or a small gap, usually upwards, unless the mesh there is very fine. Several metals' bulk conductances are within about 1% of those that a second code, our DFT code, gave by another method, and CoSi's and CuAl2's within 3%. A finer mesh moved most tested bulks' by at most about 1%. In seven films, of Cu, Ru, Mo, NiAl, MoP, CoSi and NbAs, a cutoff of 600 eV, 5 Å more vacuum, denser k-points or a finer mesh for the bands moved r²SCAN's conductance by at most 1.1%, its excess energy by 0.4% and its work function by 0.03 eV (0.7%). ", "lab_check": "The conductance hasn't been checked against measurements. The work functions missed our check, on 24 clean faces of ten elements, in films of 1.5 nm or more, against Derry, Kern and Worth's recommended values (as arXiv:1902.07811 quotes them). On average r²SCAN's were 0.28 eV (5.9%) off, PBEsol's 0.20 eV (4.2%) and RPBE's 0.41 eV (8.7%), mostly too low, where our mark was 5%. Their changes between faces were 38 to 43% off, against a mark of 35%, though about 89% had the right sign.", "results": {"r²SCAN": {"ballistic_conductance_along": {"[010]": {"in_quanta_of_2e2_over_h_per_nm_of_width": 8.63, "per_area_of_the_cross_section_per_fOhm_m2": 0.399, "the_bulk's_per_fOhm_m2": 0.491, "over_the_bulk's": 0.812, "quanta_with_the_chemical_potential_shifted_by_eV": {"-0.2": 9.53, "-0.1": 8.73, "+0.1": 8.43, "+0.2": 8.41}, "conductivity_over_the_bulk's_if_all_states_had_one_lifetime": 0.529}, "[001]": {"in_quanta_of_2e2_over_h_per_nm_of_width": 7.76, "per_area_of_the_cross_section_per_fOhm_m2": 0.359, "the_bulk's_per_fOhm_m2": 0.457, "over_the_bulk's": 0.785, "quanta_with_the_chemical_potential_shifted_by_eV": {"-0.2": 7.53, "-0.1": 8.45, "+0.1": 6.96, "+0.2": 6.34}, "conductivity_over_the_bulk's_if_all_states_had_one_lifetime": 0.474}}, "density_of_states_at_the_chemical_potential_per_eV_and_atom_of_the_conductor": 0.371, "the_bulk's_density_of_states": 0.25, "work_function_eV": 5.01, "excess_energy_eV_per_atom": 0.181, "excess_energy_per_nominal_surface_J_m2": 1.64}, "PBEsol": {"lengths_scaled_by": 0.9943, "ballistic_conductance_along": {"[010]": {"in_quanta_of_2e2_over_h_per_nm_of_width": 9.08, "per_area_of_the_cross_section_per_fOhm_m2": 0.422, "the_bulk's_per_fOhm_m2": 0.499, "over_the_bulk's": 0.846, "quanta_with_the_chemical_potential_shifted_by_eV": {"-0.2": 9.57, "-0.1": 8.87, "+0.1": 8.54, "+0.2": 8.58}, "conductivity_over_the_bulk's_if_all_states_had_one_lifetime": 0.543}, "[001]": {"in_quanta_of_2e2_over_h_per_nm_of_width": 8.05, "per_area_of_the_cross_section_per_fOhm_m2": 0.374, "the_bulk's_per_fOhm_m2": 0.463, "over_the_bulk's": 0.808, "quanta_with_the_chemical_potential_shifted_by_eV": {"-0.2": 7.37, "-0.1": 8.3, "+0.1": 6.9, "+0.2": 6.35}, "conductivity_over_the_bulk's_if_all_states_had_one_lifetime": 0.478}}, "density_of_states_at_the_chemical_potential_per_eV_and_atom_of_the_conductor": 0.42, "the_bulk's_density_of_states": 0.26, "work_function_eV": 4.99, "excess_energy_eV_per_atom": 0.196, "excess_energy_per_nominal_surface_J_m2": 1.8}, "RPBE": {"lengths_scaled_by": 1.0116, "ballistic_conductance_along": {"[010]": {"in_quanta_of_2e2_over_h_per_nm_of_width": 8.79, "per_area_of_the_cross_section_per_fOhm_m2": 0.402, "the_bulk's_per_fOhm_m2": 0.486, "over_the_bulk's": 0.827, "quanta_with_the_chemical_potential_shifted_by_eV": {"-0.2": 9.05, "-0.1": 8.71, "+0.1": 8.25, "+0.2": 8.36}, "conductivity_over_the_bulk's_if_all_states_had_one_lifetime": 0.542}, "[001]": {"in_quanta_of_2e2_over_h_per_nm_of_width": 6.94, "per_area_of_the_cross_section_per_fOhm_m2": 0.317, "the_bulk's_per_fOhm_m2": 0.442, "over_the_bulk's": 0.717, "quanta_with_the_chemical_potential_shifted_by_eV": {"-0.2": 7.1, "-0.1": 7.68, "+0.1": 6.59, "+0.2": 6.27}, "conductivity_over_the_bulk's_if_all_states_had_one_lifetime": 0.425}}, "density_of_states_at_the_chemical_potential_per_eV_and_atom_of_the_conductor": 0.404, "the_bulk's_density_of_states": 0.273, "work_function_eV": 4.8, "excess_energy_eV_per_atom": 0.146, "excess_energy_per_nominal_surface_J_m2": 1.29}, "PBEsol+SOC": {"lengths_scaled_by": 0.9943, "ballistic_conductance_along": {"[010]": {"in_quanta_of_2e2_over_h_per_nm_of_width": 8.72, "per_area_of_the_cross_section_per_fOhm_m2": 0.405, "the_bulk's_per_fOhm_m2": 0.492, "over_the_bulk's": 0.823, "quanta_with_the_chemical_potential_shifted_by_eV": {"-0.2": 9.23, "-0.1": 8.49, "+0.1": 8.21, "+0.2": 8.4}, "conductivity_over_the_bulk's_if_all_states_had_one_lifetime": 0.507}, "[001]": {"in_quanta_of_2e2_over_h_per_nm_of_width": 7.74, "per_area_of_the_cross_section_per_fOhm_m2": 0.36, "the_bulk's_per_fOhm_m2": 0.462, "over_the_bulk's": 0.779, "quanta_with_the_chemical_potential_shifted_by_eV": {"-0.2": 6.79, "-0.1": 7.89, "+0.1": 6.64, "+0.2": 6.1}, "conductivity_over_the_bulk's_if_all_states_had_one_lifetime": 0.438}}, "density_of_states_at_the_chemical_potential_per_eV_and_atom_of_the_conductor": 0.415, "the_bulk's_density_of_states": 0.261}}, "agreement_on_the_conductance_per_area": {"[010]": {"range_across_methods_as_percent_of_their_mean": 6, "it_is": "below the bulk's in every method"}, "[001]": {"range_across_methods_as_percent_of_their_mean": 16, "it_is": "below the bulk's in every method"}}, "inside_the_film": {"about": "In r²SCAN. The shares of the conductance along [010] weigh each state by its projections on the atoms' spheres, which favour d orbitals.", "layers": 24, "spacings_of_the_top_layers_in_the_bulk_and_here_A": [[0.967, 0.932], [0.033, -0.026], [0.967, 0.912]], "percent_of_the_conductance_by_layer_from_the_top": [["Si", 3.3], ["Pd", 7.9], ["Pd", 6.9], ["Si", 2.2], ["Si", 2.5], ["Pd", 5.2], ["Pd", 5.8], ["Si", 1.9], ["Si", 2.0], ["Pd", 5.2], ["Pd", 5.0], ["Si", 2.1], ["Si", 2.1], ["Pd", 5.0], ["Pd", 5.2], ["Si", 2.0], ["Si", 1.9], ["Pd", 5.8], ["Pd", 5.2], ["Si", 2.5], ["Si", 2.2], ["Pd", 6.9], ["Pd", 7.9], ["Si", 3.3]]}, "structure_in_r²SCAN": {"repeat_A": [[3.4497, 0.0, 0.0], [0.0, 6.1375, 0.0]], "currents'_directions": {"[010]": [1.0, 0.0, 0.0], "[001]": [0.0, 1.0, 0.0]}, "atoms_A": [["Si", 2.587, 6.555, 7.562], ["Pd", 2.587, 4.32, 8.494], ["Pd", 0.862, 7.996, 8.468], ["Si", 0.862, 5.68, 9.38], ["Si", 2.587, 8.76, 10.212], ["Pd", 2.587, 4.96, 11.286], ["Pd", 0.862, 7.283, 11.28], ["Si", 0.862, 3.486, 12.196], ["Si", 2.587, 6.593, 13.063], ["Pd", 2.587, 4.252, 14.052], ["Pd", 0.862, 8.052, 14.08], ["Si", 0.862, 5.713, 15.017], ["Si", 2.587, 8.782, 15.883], ["Pd", 2.587, 4.983, 16.82], ["Pd", 0.862, 7.32, 16.848], ["Si", 0.862, 3.524, 17.837], ["Si", 2.587, 6.555, 18.704], ["Pd", 2.587, 4.214, 19.62], ["Pd", 0.862, 8.029, 19.614], ["Si", 0.862, 5.691, 20.688], ["Si", 2.587, 8.749, 21.52], ["Pd", 2.587, 4.927, 22.432], ["Pd", 0.862, 7.389, 22.406], ["Si", 0.862, 3.486, 23.338]]}, "run_times": ["r²SCAN relaxation of a bulk crystal, in VASP, 2 runs (8 atoms): 133 to 293 s each on 16 vCPUs (AMD EPYC).", "r²SCAN bands of a bulk crystal, in VASP (8 atoms): 978 s on 32 vCPUs (AMD EPYC).", "PBEsol relaxation of a bulk crystal, in VASP, 2 runs (8 atoms): 43 to 218 s each on 16 vCPUs (Intel Xeon).", "PBEsol bands of a bulk crystal, in VASP (8 atoms): 445 s on 32 vCPUs (AMD EPYC).", "RPBE relaxation of a bulk crystal, in VASP, 2 runs (8 atoms): 90 to 262 s each on 16 vCPUs (AMD EPYC, Intel Xeon).", "RPBE bands of a bulk crystal, in VASP (8 atoms): 380 s on 32 vCPUs (AMD EPYC).", "PBEsol bands with spin–orbit coupling of a bulk crystal, in VASP (8 atoms): 1,431 s on 32 vCPUs (AMD EPYC).", "PBEsol relaxation of a film, in VASP, 2 runs (24 atoms): 514 to 670 s each on 32 vCPUs (Intel Xeon).", "r²SCAN relaxation of a film, in VASP (24 atoms): 1,109 s on 32 vCPUs (AMD EPYC).", "r²SCAN single point of a film, in VASP, 2 runs (24 atoms): 848 s each on 32 vCPUs (AMD EPYC, Intel Xeon).", "r²SCAN bands of a film, in VASP (24 atoms): 1,502 s on 32 vCPUs (Intel Xeon).", "r²SCAN single point of a bulk crystal, in VASP (8 atoms): 409 s on 16 vCPUs (AMD EPYC).", "PBEsol bands of a film, in VASP (24 atoms): 849 s on 32 vCPUs (Intel Xeon).", "PBEsol single point of a bulk crystal, in VASP (8 atoms): 132 s on 16 vCPUs (AMD EPYC).", "RPBE bands of a film, in VASP (24 atoms): 911 s on 32 vCPUs (Intel Xeon).", "RPBE single point of a bulk crystal, in VASP (8 atoms): 120 s on 16 vCPUs (AMD EPYC).", "PBEsol bands with spin–orbit coupling of a film, in VASP (24 atoms): 3,943 s on 32 vCPUs (AMD EPYC)."]}